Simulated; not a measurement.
{"formula": "As2O3", "space_group": "P4_2/n", "property": "band gap", "method": {"name": "HSE06, without phonons or spin–orbit coupling, but for the values that name the coupling", "program": "dft", "known_error": "In our tests on crystals other than halides to which it gave 4 to 6 eV, HSE06 missed 14 measured band gaps by 0.4 eV on average, nearly always too narrow, and 28 edges of absorption by as much, either way."}, "notes": ["HSE06's band edges were sought on its k-mesh, at points where the ground state's bands lie at or near their edges, and where its own levels pointed to a narrower gap. So a place that symmetry doesn't fix is usually taken from those bands, and is only rough.", "Coordinates of k are in the reciprocal axes of the conventional cell."], "caution": "The crystal's structure or ground state is in some doubt; see the notes after the results.", "structure": {"origin_choice": 2, "cell": {"a": 6.888, "c": 7.193}, "sites": [["As", "8g", 0.0171, 0.7129, 0.1196], ["O", "4e", 0.75, 0.25, 0.2765], ["O", "8g", 0.0587, 0.4051, 0.6682]], "relaxed_in": "r²SCAN+rVV10", "starting_structure": "a calculated one from the Alexandria database"}, "values": {"band_gap_eV": 4.7, "gap_type": "indirect, but nearly direct", "valence_top_at": "near k = (0.14, 0.04, 0.47)", "conduction_bottom_at": "near k = (0, 0, 0.42)", "least_direct_gap_eV": 4.72, "least_direct_gap_at": "Z", "band_gap_with_spin_orbit_eV": 4.69}, "measured": ["Measured on As2O3 (phase not stated): band gap 4.0 eV.", "Measured on As2O3 (monoclinic, P21/c): band gap 4.0 eV."], "ground_state": {"method": "r²SCAN+rVV10", "program": "dft", "energy_above_hull_meV_per_atom": 43, "band_gap_eV": 3.83, "magnetic_order": "none"}, "notes_on_the_results": {"notes": ["At their nearest, the two edges' k-points lie 0.14 Å⁻¹ apart.", "The gap with spin–orbit coupling is HSE06's, less the 0.01 eV that the coupling takes from the gap in r²SCAN on this structure.", "The remaining notes are on the crystal's structure and ground state.", "The crystal's relaxation moved far from the starting structure.", "The crystal lies 43 meV per atom above another structure of this formula, a measured one (COD 9009693) in space group P2_1/c."]}, "run_times": {"this_property": ["HSE06 single point with band energies (20 atoms, 3×3×3 k-mesh, bands at 7 k-points): 38 s on 16 vCPUs (Intel Xeon).", "r²SCAN single point, 2 runs (20 atoms): 13 s (36 k-points) and 24 s (108 k-points) on 4 vCPUs (Intel Xeon).", "r²SCAN single point with band energies (20 atoms, 36 k-points, bands at 41 k-points): 11 s on 16 vCPUs (Intel Xeon).", "r²SCAN single point with band energies, 2 runs (20 atoms, 36 k-points): 24 s (bands at 18 k-points) and 27 s (bands at 21 k-points) on 4 vCPUs (Intel Xeon).", "r²SCAN+SOC single point with band energies (20 atoms, 36 k-points, with a search for the band edges over many further k-points): 44 s on 16 vCPUs (Intel Xeon).", "Together these used 31 vCPU-minutes.", "Of these, the runs added for a study of the band edges with spin–orbit coupling (methods run: r²SCAN, r²SCAN+SOC) used 21 vCPU-minutes.", "A calculation may also rest on runs that weren't added for it."]}}